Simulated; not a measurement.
{"formula": "GaSbTe2", "space_group": "R-3m", "property": "band gap", "method": {"name": "HSE06, without phonons or spin–orbit coupling, but for the values that name the coupling", "program": "dft", "known_error": "In our tests HSE06 closed several narrow gaps, of up to 0.3 eV, and an optical one of 0.75 eV. A zero can also be false where the real crystal has a lower symmetry."}, "notes": ["The calculation keeps the crystal's symmetry, so it could miss a gap that needs orbitals or charges to order, or atoms to pair."], "caution": "The crystal's structure or ground state is in some doubt; see the notes after the results.", "structure": {"cell": {"a": 4.338, "c": 21.203}, "sites": [["Ga", "3a", 0, 0, 0], ["Sb", "3b", 0, 0, 0.5], ["Te", "6c", 0, 0, 0.2525]], "relaxed_in": "r²SCAN+rVV10", "starting_structure": "a calculated one from the Alexandria database"}, "values": {"band_gap_eV": 0.0, "band_gap_with_spin_orbit_eV": 0.0}, "ground_state": {"method": "r²SCAN+rVV10", "program": "dft", "energy_above_hull_meV_per_atom": 136, "band_gap_eV": 0.0, "band_gap_with_spin_orbit_eV": 0.0, "magnetic_order": "none"}, "notes_on_the_results": {"notes": ["The valence and conduction bands overlap, by at least 0.08 eV.", "When HSE06 is made self-consistent with spin–orbit coupling, any gap is still under 0.05 eV.", "The remaining notes are on the crystal's structure and ground state.", "The ground state's bands, in r²SCAN+rVV10, touch or overlap only slightly, and that functional can close a real gap."]}, "run_times": {"this_property": ["HSE06 single point with band energies (4 atoms, 196 k-points, bands at 8 k-points): 17 s on 16 vCPUs (AMD EPYC).", "HSE06+SOC single point with band energies (4 atoms, 196 k-points, bands at 3 k-points): 2.7 min on 16 vCPUs (AMD EPYC).", "Together these used 47 vCPU-minutes."]}}